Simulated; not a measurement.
{"formula": "PuRe2SiC", "space_group": "Cmcm", "property": "magnetic ground state among collinear orders", "method": {"name": "r²SCAN", "program": "dft", "known_error": "On compounds of Ce, Yb and the actinides in our tests, it told rightly whether a magnet has a net moment or is an antiferromagnet in 29 of 41, and gave moments to 30 of 43 that have no magnetic order."}, "notes": ["The moments are spins alone, and a site's is that within a sphere whose radius is about 0.4 of its atom's shortest bond.", "The values with spin–orbit coupling rest on a further run, with no atom moved and the spins started along c. All the others leave it out. A small change in an actinide's spin doesn't show that the coupling matters little.", "A partly filled 5f shell has several states in r²SCAN, and a calculation can end in one that is up to 0.1 eV per atom above the lowest, with another gap and another ranking of the magnetic orders. In our tests, r²SCAN's volumes for metals with moments on plutonium ran from 6% too small to 10% too large.", "The moments on plutonium are the spins alone, without the orbital moment, which opposes the spin and is usually as large or larger. The real moments on plutonium, and their order, may be quite different, and in many such metals they vanish. With five 5f electrons plutonium's real moment is about 1 μB at most, and with six it is zero, so a larger spin here doesn't mean a larger real moment.", "The fillings of the 5f orbitals in these states weren't compared, so some of the difference between them may not be a coupling of the spins.", "DFT can miss strong correlation in the 5f bands of plutonium, so the real states at the Fermi level may be quite different.", "r²SCAN can give a metal moments that are too large, or that the real one lacks, and can choose the wrong order."], "caution": "Some of these results are doubtful; see the notes after them.", "values": {"magnetic_order": "antiferromagnetic", "kind_of_order_is_decided_in_this_method": true, "net_moment_μB_per_formula_unit": 0.0, "site_moments_μB": {"Pu": [4.59, -4.59], "Re": [0.04, -0.04]}, "with_spin_orbit": {"sizes_of_spin_moments_μB": {"Pu": 4.33}}, "without_it_on_the_same_k_points": {"sizes_of_spin_moments_μB": {"Pu": 4.59}}, "list_of_orders": [{"order": "spins opposed in half of the Pu–Pu pairs at 3.77 Å, all at 3.94 Å and half at 5.79 Å", "energy_meV_per_magnetic_atom": -48}, {"order": "the ground state's order (spins opposed in all of the Pu–Pu pairs at 3.77 Å, none at 3.94 Å and none at 5.79 Å)", "energy_meV_per_magnetic_atom": -48}, {"order": "spins opposed in none of the Pu–Pu pairs at 3.77 Å, all at 3.94 Å and half at 5.79 Å", "energy_meV_per_magnetic_atom": -48}, {"order": "spins opposed in none of the Pu–Pu pairs at 3.77 Å, none at 3.94 Å and all at 5.79 Å", "energy_meV_per_magnetic_atom": -40}, {"order": "parallel spins", "energy_meV_per_magnetic_atom": 0}]}, "structure": {"cell": {"a": 3.939, "b": 10.873, "c": 7.335}, "sites": [["Pu", "4c", 0, 0.459, 0.25], ["Re", "8f", 0, 0.175, 0.0595], ["Si", "4c", 0, 0.7344, 0.25], ["C", "4a", 0, 0, 0]], "relaxed_in": "r²SCAN", "starting_structure": "a calculated one from the Alexandria database"}, "ground_state": {"method": "r²SCAN", "program": "dft", "energy_above_hull_meV_per_atom": 0}, "notes_on_the_results": {"notes": ["By their coarse meshes of k-points, the list's energies can be several meV off.", "Spins are opposed in all of the Pu–Pu pairs at 3.77 Å and in none at 3.94 Å. The spins form alternating (001) layers, 3.7 Å apart.", "This is the lowest state found from nine collinear starts. The list's distances and energies, per Pu, are from rougher runs with fewer k-points, on the structure relaxed from parallel spins. With the two compared states relaxed and with the full k-points, this state lies 42 meV per Pu below parallel spins. The order that is lowest in the list has no final run to set against this one, so the pattern of the opposed spins is in doubt. The list leaves out further states, from −40 up."]}}